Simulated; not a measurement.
{"formula": "Pb4Zr3TiO12", "space_group": "P1", "property": "point defect", "of": {"defect": "Tl on Pb's site", "site": ["Pb", "1a", 0.2376, 0.5019, 0.7444]}, "method": {"name": "HSE06 supercell at one k-point, with the atoms held where r²SCAN left them after a search in PBEsol, and corrected for its size", "program": "VASP 6.6.1, with our DFT code for the band gap and the permittivities, and pydefect 0.10.1 for the correction", "known_error": "Only two deep acceptors' levels were checked, which were 0.06 and 0.13 eV deeper than measured."}, "notes": ["Spin–orbit coupling is left out, and could move a level in the 6p shell of Tl by half an eV or more, though hardly one in its 6s shell.", "Only the nearest neighbours are listed, so longer bonds may be left out.", "In such a compound of Pb and Ti, HSE06's gap may be too wide as well as too narrow, and the levels' depths err with it.", "The remaining notes are on the crystal's structure and ground state.", "In a wide-gap oxide of Ti, V, Nb, Ta, Mo or W, the gap in r²SCAN is typically 0 to 15% below the measured edge of absorption, by our tests.", "With spin–orbit coupling a gap in r²SCAN is usually too narrow, so it needn't be nearer the real one than the gap without."], "caution": "Some of these results are doubtful; see the notes after them.", "structure": {"cell": {"a": 5.81, "b": 5.876, "c": 10.075, "alpha": 73.4, "beta": 90.15, "gamma": 60.12}, "sites": [["Pb", "1a", 0, 0, 0], ["Pb", "1a", 0.2376, 0.5019, 0.7444], ["Pb", "1a", 0.4798, 0.0087, 0.476], ["Pb", "1a", 0.7277, 0.5178, 0.2364], ["Zr", "1a", 0.1369, 0.6946, 0.3721], ["Zr", "1a", 0.6442, 0.6903, 0.8777], ["Zr", "1a", 0.892, 0.1885, 0.6255], ["Ti", "1a", 0.3901, 0.1994, 0.1219], ["O", "1a", 0.0122, 0.8871, 0.5159], ["O", "1a", 0.0321, 0.3847, 0.0228], ["O", "1a", 0.0361, 0.3901, 0.4848], ["O", "1a", 0.2971, 0.8864, 0.7402], ["O", "1a", 0.3059, 0.9024, 0.2602], ["O", "1a", 0.3111, 0.3876, 0.2541], ["O", "1a", 0.5038, 0.9061, 0.0148], ["O", "1a", 0.5144, 0.39, 0.5116], ["O", "1a", 0.5263, 0.3901, -0.0004], ["O", "1a", 0.7748, 0.9036, 0.2382], ["O", "1a", 0.8227, 0.8853, 0.7706], ["O", "1a", 0.82, 0.3858, 0.7708]], "relaxed_in": "r²SCAN", "starting_structure": "a calculated one from the Materials Project"}, "values": {"host_band_gap_eV": 3.97, "stable_charges": [1, -1], "transition_levels": [{"charges": "+1/-1", "above_valence_band_eV": 0.83, "below_conduction_band_eV": 3.14}]}, "ground_state": {"method": "r²SCAN", "program": "our DFT code", "energy_above_hull_meV_per_atom": 35, "magnetic_order": "none"}, "notes_on_the_results": {"notes": ["Charges from +1 to −1 were calculated, in a supercell of 60 atoms whose images lie 10.1 Å apart. There, at one mean-value k-point, away from Γ, VASP relaxed eleven defect structures with PBEsol, and then, with r²SCAN, the best at each charge that the defect held. A relaxation stops, often at its first step in the second functional, once it is predicted to gain under 4 meV more in the first or 8 meV in the second, and that gain is counted. One that runs out of steps may have up to 50 meV left. The size correction (after Kumagai and Oba) uses a static permittivity of 36 to 136 by axis. Of three sites it is on the one that is lowest at a charge of −1, by 0.08 and 0.13 eV in PBEsol. Its other charges were started only there, and on another site its levels may differ. Of the four sites that Pb has, only three were calculated.", "VASP then ran HSE06 on four of the defect's structures and on the perfect cell, with the atoms held. Those are the states that were stable in r²SCAN or might become so, and the hybrid hasn't tested any other charge. The valence-band top is the perfect cell's highest level, moved by r²SCAN's step from its k-point to the true top, and the gap of 4.0 eV is HSE06's by our DFT code. These values leave out spin–orbit coupling, which narrows the ground state's gap by 0.10 eV.", "As the Fermi level rises through the gap, the defect's charge goes from +1 to −1. (+1/−1) lies 0.83 eV above the valence-band top and 3.14 eV below the conduction-band bottom. It takes more than one electron at once (negative U), and there the charge 0 lies 0.28 eV higher.", "Counting from the valence-band top, the study from r²SCAN's energies, in the same gap, has (+1/−1) at 0.89 eV.", "At a charge of −1, it has 12 O at 2.80 to 3.22 Å, where Pb had 9 O at 2.43 to 3.22 Å, and lies 0.3 Å off the site. At a charge of +1, it has 6 O at 2.33 to 2.48 Å, where Pb had 6 O at 2.43 to 2.89 Å.", "Another form of this crystal is 4 meV per atom lower, so this one may be unstable to a distortion that this supercell can't hold."]}, "run_times": {"this_property": ["Our DFT code, r²SCAN single point (20 atoms, 32 k-points): 38 s on 4 vCPUs (Intel Xeon).", "Our DFT code, HSE06 single point with band energies (20 atoms, 24 k-points, bands at 3 k-points): 2.1 min on 16 vCPUs (AMD EPYC).", "Our DFT code, r²SCAN single point with band energies (20 atoms, 75 k-points, bands at 4 k-points): 14 s on 16 vCPUs (AMD EPYC).", "Our DFT code, r²SCAN DFPT Γ-point phonons, permittivity and Born charges with their ground state (20 atoms, 32 k-points, further k-points of its own for the field's response): 1.8 min on 16 vCPUs (AMD EPYC).", "Our DFT code, r²SCAN DFPT Γ-point phonons with their ground state (20 atoms, 140 k-points): 4.0 min on 16 vCPUs (AMD EPYC).", "pydefect, finite-size charge corrections, 19 runs: 2 to 3 s each on 4 vCPUs (AMD EPYC), summing to 45 s.", "Its runs, timed or not, include those on the perfect crystal, and the semilocal search for the defect's structures."]}}